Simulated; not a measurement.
{"formula": "MnSe2", "space_group": "Pa-3", "property": "the gap and the moments in a hybrid functional", "method": {"name": "a hybrid functional, starting from the crystal as relaxed in r²SCAN", "program": "dft", "settings": {"hybrid": "r2SCAN0"}, "run_in": "r²SCAN0", "as_run": ["The DFT code calculated the crystal as relaxed in r²SCAN, with no atom moved and in its magnetic order, in r²SCAN0, which has 25% exact exchange at every range, with the rest of exchange and correlation from r²SCAN."], "in_general": "Bands and any moments are made self-consistent in the hybrid from the ground state's magnetic order, with atoms held and without spin–orbit coupling. The less a crystal screens, the more exact exchange it needs. In our tests against 125 nonmagnetic solids' measured gaps, HSE06 was mostly nearer where PBE0 gave under 5 eV, which averaged 0.5 too wide. PBE0 was nearer above. Beyond 6.5 eV both fell short. The DFT code gives the levels and the moments, and our own scripts find the band edges among them."}, "notes": ["The DFT code calculated the crystal as relaxed in r²SCAN, with no atom moved and in its magnetic order, in r²SCAN0, which has 25% exact exchange at every range, with the rest of exchange and correlation from r²SCAN."], "structure": {"cell": {"a": 6.407}, "sites": [["Mn", "4a", 0, 0, 0], ["Se", "8c", 0.3924, 0.3924, 0.3924]], "relaxed_in": "r²SCAN", "starting_structure": "a measured one from the Crystallography Open Database"}, "values": {"band_gap_by_r²SCAN0_in_eV": 2.59}, "notes_on_the_results": {"notes": ["Band gap (r²SCAN0): 2.59 eV, indirect. The least direct gap is 2.77 eV. That is in the zone of the magnetic cell, which is twice as large as the crystal's primitive cell and folds its bands. r²SCAN's own gap is 0.77 eV, and its least direct gap is 1.02 eV.", "Moments in r²SCAN0: Mn 4.52 (4.34 before) μB, with a net moment of 0.00 μB per formula unit."]}, "run_times": {"this_calculation": ["r²SCAN0 single point (24 atoms, 18 k-points, spin-polarised): 62 s on 16 vCPUs (AMD EPYC).", "r²SCAN0 single point with band energies (24 atoms, 18 k-points, bands at 8 k-points, spin-polarised): 3.5 min on 32 vCPUs (Intel Xeon).", "Together these used 2.2 vCPU-hours."]}}